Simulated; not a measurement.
{"formula": "Zn2Mo3O8", "space_group": "P6_3mc", "property": "dielectric response", "method": {"name": "r²SCAN+U (U = 2.7 eV on Mo) perturbation theory, at 0 K", "program": "dft", "known_error": "In our tests against measurements, in r²SCAN without a U, electronic permittivities over 5, in transition metals' compounds, were typically 16% too high (12 crystals), and static ones under 20 in those compounds were 13% off (10, mostly measured at room temperature)."}, "notes": ["The indices and the reflectance, at normal incidence, hold well below the gap and above the vibrations, and the polarisability is by Clausius and Mossotti's relation. A single permittivity is a mean over directions, and the single index and the reflectance follow from the mean electronic permittivity. The principal indices are listed lowest first, and the birefringence is their spread.", "Tensors have x along a and y in the plane of a and b, and a Born tensor is that of the atom at its site's listed position, with a row for each direction of the field. An element's sites are numbered in the structure's order.", "The listed frequencies are harmonic, at Γ and transverse, with each degenerate set given once. Stability away from Γ wasn't calculated.", "The static permittivity is for a cell that keeps its shape, so it leaves out any part from a piezoelectric strain.", "The remaining notes are on the crystal's structure and ground state.", "In our tests on oxides, the gap in r²SCAN with a U missed measured ones by 0.5 eV on average, and was about as often too wide as too narrow.", "A U works against bonds between atoms of Mo or W, and favours moments in their place: in our tests with r²SCAN, it removed the pairs of MoO₂'s measured structure, and took the real La₂Mo₂O₇ from 9 to 67 meV per atom above the hull. This crystal has such bonds, so its energy above the hull is probably too high."], "structure": {"cell": {"a": 5.773, "c": 9.91}, "sites": [["Zn", "2b", "1/3", "2/3", 0], ["Zn", "2b", "1/3", "2/3", 0.4318], ["Mo", "6c", 0.1454, 0.8546, 0.6982], ["O", "2a", 0, 0, 0.0554], ["O", "2b", "1/3", "2/3", 0.8039], ["O", "6c", 0.1669, 0.8331, 0.3146], ["O", "6c", 0.4882, 0.5118, 0.5831]], "relaxed_in": "r²SCAN+U (U = 2.7 eV on Mo)", "starting_structure": "a measured one from the Crystallography Open Database"}, "values": {"static_permittivity": 13.4, "electronic_permittivity": 6.17, "ionic_permittivity": 7.22, "refractive_index": 2.48, "principal_refractive_indices": [2.102, 2.654, 2.654], "birefringence": 0.552, "reflectance_below_the_gap": 0.181, "electronic_polarisability_Å3_per_formula_unit": 21.6, "static_permittivity_tensor": [[15.6, 0, 0], [0, 15.6, 0], [0, 0, 8.99]], "electronic_permittivity_tensor": [[7.04, 0, 0], [0, 7.04, 0], [0, 0, 4.42]], "born_charges_e": [{"site": "Zn1", "mean": 2.31, "tensor": [[2.09, 0, 0], [0, 2.09, 0], [0, 0, 2.75]]}, {"site": "Zn2", "mean": 2.91, "tensor": [[2.64, 0, 0], [0, 2.64, 0], [0, 0, 3.47]]}, {"site": "Mo", "mean": 3.44, "tensor": [[4.21, -0.4, -1.32], [-0.4, 3.74, 0.76], [-0.8, 0.46, 2.36]]}, {"site": "O1", "mean": -0.46, "tensor": [[-0.11, 0, 0], [0, -0.11, 0], [0, 0, -1.17]]}, {"site": "O2", "mean": -2.68, "tensor": [[-3.06, 0, 0], [0, -3.06, 0], [0, 0, -1.92]]}, {"site": "O3", "mean": -1.44, "tensor": [[-1.68, 0.45, -0.77], [0.45, -1.16, 0.45], [-0.55, 0.32, -1.49]]}, {"site": "O4", "mean": -2.69, "tensor": [[-2.49, -1.0, 0.1], [-1.0, -3.65, -0.06], [0.17, -0.1, -1.91]]}], "infrared_active_frequencies_cm-1": [157, 174, 183, 212, 230, 282, 298, 343, 373, 439, 446, 457, 462, 474, 514, 548, 562, 654, 741, 742, 810], "permittivity_that_each_adds": [0.1, 0.24, 0.09, 0.18, 0.86, 1.4, 0.79, 0.27, 0.06, 1.43, 0.1, 0.31, 0.0, 0.77, 0.11, 0.05, 0.11, 0.01, 0.21, 0.04, 0.1], "other_optical_frequencies_cm-1": [67, 134, 148, 148, 160, 175, 188, 210, 230, 271, 316, 351, 367, 388, 391, 401, 402, 437, 453, 456, 468, 496, 517, 555, 587, 642, 749, 751, 848], "highest_polar_longitudinal_frequency_cm-1": 846}, "ground_state": {"method": "r²SCAN+U", "program": "dft", "energy_above_hull_meV_per_atom": 94, "magnetic_order": "none"}, "notes_on_the_results": {"notes": ["Of the 7.22 that the ions add to the mean permittivity, 1.43 comes from the vibration at 439 cm⁻¹ (kinetic energy 95% O), 1.40 from that at 282 cm⁻¹ (83% O and 13% Mo) and 0.86 from that at 230 cm⁻¹ (70% Zn, 18% O and 12% Mo). The lowest vibration that adds 0.1 or more is at 157 cm⁻¹ (67% Zn and 28% Mo), and adds 0.10. The polar vibrations' mean frequency, weighted by what each adds and taken over inverse squares, is 303 cm⁻¹.", "The lowest optical vibration's kinetic energy is 66% Mo, 22% O and 11% Zn, and the highest one's 87% O and 13% Mo."]}, "run_times": {"this_property": ["r²SCAN+U DFPT Γ-point phonons, permittivity and Born charges with their ground state (26 atoms, 75 k-points, 144-point k-mesh for the field's response in a reduced basis): 12 min on 16 vCPUs (AMD EPYC)."]}}